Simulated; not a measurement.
{"formula": "LaRh4O8", "space_group": "C2/m", "property": "relaxed structure and formation energy", "method": {"name": "r²SCAN", "program": "dft", "known_error": "On oxides and halides in our tests, it missed measured formation enthalpies by 0.07 eV per atom and volumes by 1% on average. Its competing phases and elements may have used any of our builds. Put on one zero, their energies agreed within 0.13 meV per atom in nine of ten, but about one magnetic run in fifty ended in another state."}, "notes": ["A learned potential took the relaxation's first steps, and DFT finished it. No distortion of lower symmetry was looked for, except any that an order of spins or orbitals brings, so the crystal may be unstable against one.", "The hull is built from a list of measured and predicted phases of these elements, in the same method. Most of those were relaxed by a learned potential and then loosely by DFT, which in a few left the potential's cell as it was.", "In our tests the cohesive energies of 22 transition metals missed by 0.4 eV per atom on average, and a compound carries its elements' errors in proportion.", "The states at the Fermi level are averaged over about 0.1 eV.", "A label such as Rh1 counts that element's sites, in the structure's order.", "The formation energy is relative to double hcp La, fcc Rh and O₂ molecules.", "Without a U, r²SCAN can turn an insulating oxide or halide with moments into a metal.", "r²SCAN can give a metal moments that are too large, or that the real one lacks, and can choose the wrong order."], "caution": "Some of these results are doubtful; see the notes after them.", "structure": {"cell": {"a": 10.606, "b": 6.119, "c": 7.696, "beta": 132.94}, "sites": [["La", "2a", 0, 0, 0], ["Rh", "4h", 0, 0.2518, 0.5], ["Rh", "4i", 0.2591, 0, 0.516], ["O", "4i", 0.0014, 0, 0.6788], ["O", "4i", 0.495, 0, 0.3285], ["O", "8j", 0.2419, 0.2416, 0.316]], "relaxed_in": "r²SCAN", "before_relaxation": {"source": "a calculated one from the Alexandria database", "space_group": "C2/m", "cell": {"a": 10.767, "b": 6.224, "c": 7.734, "beta": 133.38}, "sites": [["La", "2a", 0, 0, 0], ["Rh", "4h", 0, 0.2517, 0.5], ["Rh", "4i", 0.2595, 0, 0.5176], ["O", "4i", 0.0026, 0, 0.6811], ["O", "4i", 0.4947, 0, 0.3274], ["O", "8j", 0.2408, 0.2407, 0.3138]]}}, "values": {"formation_energy_eV_per_atom": -1.404, "energy_above_hull_meV_per_atom": 80, "cohesive_energy_eV_per_atom": 5.13, "band_gap_eV": 0.0, "states_at_fermi_level_per_eV_per_atom": 0.16, "unenhanced_sommerfeld_coefficient_mJ_per_K2_per_mol_of_atoms": 0.37, "density_g_per_cm3": 6.16, "volume_Å3_per_atom": 14.06, "magnetic_order": "ferromagnetic", "kind_of_order_is_decided_in_this_method": false, "net_moment_μB_per_formula_unit": 1.0, "dimensions_of_bonding": 3, "is_polar": false, "nearest_neighbours_Å": {"Rh–O": 1.99, "La–O": 2.48}, "neighbours": {"La": "6 O (2 at 2.48 and 4 at 2.49 Å)", "Rh1": "6 O (2 at 1.99, 2 at 2.05 and 2 at 2.06 Å) [RhO₆ octahedron, angles 80 to 99°]", "Rh2": "6 O (1 at 2.00, 4 at 2.05 and 1 at 2.06 Å) [RhO₆ octahedron, angles 82 to 101°]", "O1": "3 Rh at 2.06 Å and 1 La at 2.48 Å", "O2": "3 Rh (2 at 1.99 and 1 at 2.00 Å)", "O3": "3 Rh at 2.05 Å and 1 La at 2.49 Å"}, "shortest_distances_of_other_pairs_Å": {"La–Rh": 2.91, "Rh–Rh": 3.04}, "lowest_mixture_of_other_formulas": [{"formula": "Rh2O3", "space_group": "Pbcn", "share_of_atoms": 0.385, "formation_energy_eV_per_atom": -0.894, "structure_is_from": "the Materials Project"}, {"formula": "LaRhO3", "space_group": "Pnma", "share_of_atoms": 0.385, "formation_energy_eV_per_atom": -2.389, "structure_is_from": "the Materials Project"}, {"formula": "RhO2", "space_group": "P4_2/mnm", "share_of_atoms": 0.231, "formation_energy_eV_per_atom": -0.956, "structure_is_from": "the Materials Project"}], "energy_above_that_mixture_meV_per_atom": 80}, "notes_on_the_results": {"notes": ["Through its 6 O, La shares faces with 2 Rh, and corners with 12 Rh. Through its 6 O, Rh1 shares edges with 6 Rh, and corners with 4 La. Through its 6 O, Rh2 shares a face with 1 La, edges with 6 Rh, and corners with 2 La.", "Another structure of this formula, one from Alexandria in space group R-3m, lies 20 meV per atom below the crystal. That structure has a formation energy of −1.423 eV per atom and 13.7 Å³ per atom, and is listed with 13 atoms in its primitive cell. On its own mesh of k-points, that structure's gap is zero in r²SCAN (a full calculation may find another magnetic order, and a gap that differs by about 1 eV).", "The magnetic order is undecided, since the lowest states are too close to rank with confidence.", "Its Fermi level lies about 0.2 eV below a gap of about 1.4 eV, with 1 hole between them for every 13 atoms."]}, "run_times": {"relaxation_and_ground_state": ["The learned potential PET-MAD, first guess at the structure, which DFT may not use (13 atoms): 18 s on 4 vCPUs (AMD EPYC).", "r²SCAN single point, 4 runs (13 atoms): from 11 s (96 k-points, light settings) to 22 s (96 k-points, spin-polarised, light settings) on 4 vCPUs (Intel Xeon), summing to 65 s.", "r²SCAN single point, 11 runs (spin-polarised): from 10 s (26 atoms, 48 k-points, light settings) to 56 s (26 atoms, 256 k-points) on 16 vCPUs (Intel Xeon), summing to 5.8 min.", "r²SCAN relaxation (13 atoms, 6×6×6 k-mesh, spin-polarised, 6 steps): 52 s on 16 vCPUs (Intel Xeon).", "r²SCAN single point with band energies, 3 runs (13 atoms, 8×8×8 k-mesh, spin-polarised): from 16 s (bands at 18 k-points) to 58 s (bands at 45 k-points) on 16 vCPUs, summing to 1.7 min.", "Together these used 2.3 vCPU-hours."]}}